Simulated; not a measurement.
{"film": "amorphous HfAl₂O₅", "gas": "Kr", "method": "Plane-wave PAW DFT in VASP 6.6.1, at Γ, in fixed periodic cells with one neutral molecule or atom of the gas. The learned potential PET-MAD-S 1.6, with D3, proposed the sites and paths, and chose the optimiser's steps. Any structure here was then relaxed on r²SCAN+rVV10's own forces, with a cutoff of 400 eV and VASP's standard PAW datasets for most non-metals. Those settings also gave the vibrations, and leave multiple bonds such as N₂'s about 1% too long. Energies are single points at those structures, with more accurate datasets and a cutoff of 600 eV, in r²SCAN+rVV10, rev-vdW-DF2, PBE0-D3(BJ) and r²SCAN. The last lacks long-range dispersion, and any of them may prefer another site or path than the first's. Spin is assumed to be absent. Energies have no zero-point or thermal term, unless they say so.", "cells": "The film is modelled by 6 periodic cells, with no surface, which were chosen from 8 for a low energy and a wide gap. First the learned potential PET-MAD-S 1.6 quenched them from the melt at a median of about 70 K/ps, with springs to keep hot anions from pairing. r²SCAN, in an earlier build of our DFT code, then aged each by keeping whichever of over 100 local disturbances lowered it, and r²SCAN+rVV10 relaxed it to zero stress. This case tried 5 of them, with their atoms relaxed again in VASP.", "check_against_measurements": "This case has no verdict of its own. r²SCAN+rVV10's medians, with zero-point energy, were compared with measurements by marks that were set beforehand. Plain, melt-quenched amorphous SiO₂ passes, against silica glass. For He, Ne, H₂, O₂, Ar and N₂ the barriers to diffusion are off by 0.11 eV (14%) on average, and the permeabilities, at 200 to 1,000 °C, by a factor of 5. With Kr too, the permeabilities' activation energies are off by 0.16 eV (19%). Ar's barriers are too high, and O₂'s and N₂'s too low. SiO₂ of ordinary density that was built by bond switching is too open: its permeabilities are about 30 times too high, and their activation energies just miss their mark of 25%. A looser set of four barriers to diffusion, whose real films may differ from these cells, is off by 44%, and misses its mark of 35%. He's in amorphous ZrSiO₄ is within 1%, and water's is too low by under 10% in SiO₂ and by about a quarter in porous SiCOH, but H₂'s in hydrogenated carbon is six times too high. Against membranes that probably have pores or defects, with no mark, the activation energies of He and H₂ in SiC:H are six to eight times too high, and in the most methylated SiCOH, He's is about 20% too high and CO₂'s a third of the measured one. So a deposited film may pass a gas far more easily than these cells do.", "known_errors": "These are of the barrier to permeation in r²SCAN+rVV10, with percentages of the values' mean size. A case's cells scatter by 0.42 eV (37%) on average, as a standard deviation, so a median of five is itself rough. In cells of 22 films, nearly all of light elements, eight k-points or single points in a second code (our DFT code) each moved it by under 0.01 eV (under 1%) on average. Relaxing at the final settings moved it by 0.02 eV (1%), mostly through one cell that fell by a fifth. In the learned potential, eight copies of the cell with one molecule lowered it by 0.04 eV (3%) on average, and by up to 0.12 eV, in the 20 that converged. A harder search from another seed gave the same value, to 0.03 eV, in 24 of 28 cells, a lower one in two, a higher one in one, and no path in one. ", "film_alone": {"atoms_in_a_cell": {"Al": 28, "Hf": 14, "O": 70}, "density_g_per_cm3": 5.81, "median_gap_at_Γ_eV": {"r²SCAN+rVV10": 4.54, "rev-vdW-DF2": 3.98, "PBE0-D3(BJ)": 6.43, "r²SCAN": 4.63}}, "definitions": "A cell's path is the lowest that was found on which the gas can go on without end, in any one direction, through the periodic film. A window is a narrow place between two voids, and a top is a maximum of the energy along a path. The barrier to permeation is the highest top's energy minus the free gas's, and is negative where the whole path lies below that. The barrier to diffusion is that top's energy minus the cell's lowest site's, for a gas that has come to equilibrium among the sites. The gas has to stay whole, with no new covalent bond, though it may bind to a metal's ion, and H₂O, NH₃, HF and H₂ to any cation. Nothing here includes pinholes, cracks, grain boundaries, pores wider than a cell or transport after a reaction, any of which can carry far more in a real film. The potential searched the windows, dropping any hop in which the gas reacts, and it alone shows that a path joins up. DFT converged those of its tops that could be the highest, and their rivals, and then relaxed to both sides of the highest. A ring is a loop of the film's bonds at that top. The gas is followed in straight lines from the top to the minima on both sides, and may cross the smallest ring well before or after the top, which counts only if that ring is still whole. A larger ring is also named if one was found around the gas at the top. A top's lowest vibration is taken for the one along the path, and is left out. The gas's vibrations are harmonic, with the film held. One whose force constant is negative or under 0.05 eV/Å² is listed as soft, and is raised to that wherever it's used. The film's strain energy is that of its atoms as they stand, with the gas taken away, minus the relaxed film's. Two of the film's atoms count as bonded up to 0.33 Å beyond their covalent radii's sum, but not a metal to a metal, Si or Ge, nor two cations that only share an edge. A bond is listed as broken or made only if their distance also changes by more than 0.5 Å.", "cells_with_a_value": 5, "doubts": ["Some of these results are doubtful; see the notes after them."], "median_barrier_to_permeation_eV": {"r²SCAN+rVV10": 6.6, "rev-vdW-DF2": 6.51, "PBE0-D3(BJ)": 6.44, "r²SCAN": 7.0}, "methods_with_dispersion_agree_on_that": {"on_the_sign": true, "spread_eV": 0.16, "as_a_percent_of_r²SCAN+rVV10's": 2}, "median_barrier_to_diffusion_eV": {"r²SCAN+rVV10": 4.31, "rev-vdW-DF2": 4.11, "PBE0-D3(BJ)": 4.08, "r²SCAN": 4.25}, "r²SCAN+rVV10's_medians_with_the_gas's_zero-point_energy_eV": {"permeation": 6.62, "diffusion": 4.31}, "rough_permeability": {"about": "By transition-state theory at each cell's highest top alone: (kT/h) × (q_top/q_gas) × exp(−E/kT) × L²/(3V) ÷ RT. E is the barrier to permeation with no zero-point energy, L the path's repeat and V the cell's volume. q_top is the partition function of the gas's vibrations there, less the lowest, and q_gas the free ideal gas's in a unit volume, both from the bottoms of their wells. Every method takes r²SCAN+rVV10's vibrations. For a dilute gas, the flux through a film is this times the difference in pressure, divided by the thickness. It leaves out other paths and tops, tunnelling, the film's own motion and any change in the film on heating. It's therefore uncertain by a power of ten at best, and by many where the barrier is high, the film is cold or the cells differ.", "median_log10_of_mol_per_m_s_Pa": {"25 °C": {"r²SCAN+rVV10": -126.6, "rev-vdW-DF2": -125.1, "PBE0-D3(BJ)": -123.9, "r²SCAN": -133.4}, "200 °C": {"r²SCAN+rVV10": -85.2, "rev-vdW-DF2": -84.3, "PBE0-D3(BJ)": -83.5, "r²SCAN": -89.5}, "400 °C": {"r²SCAN+rVV10": -64.2, "rev-vdW-DF2": -63.6, "PBE0-D3(BJ)": -63.0, "r²SCAN": -67.3}}, "r²SCAN+rVV10's_in_each_cell": {"25 °C": [-126.6, -111.7, -131.9, -143.1, -116.2], "200 °C": [-85.2, -75.8, -88.5, -95.5, -78.7], "400 °C": [-64.2, -57.6, -66.6, -71.4, -59.7]}}, "by_cell": {"cell 1": {"search": "The potential tried 70 windows and relaxed 202 hops among 71 sites, in 75,536 force calls. The path repeats after 11.0 Å. DFT was run at 9 of its 18 tops, and at 7 of rival paths.", "highest_top": {"energy_above_the_free_gas_eV": {"r²SCAN+rVV10": 6.6, "rev-vdW-DF2": 6.51, "PBE0-D3(BJ)": 6.44, "r²SCAN": 7.0}, "r²SCAN+rVV10": {"it_is": "a converged saddle", "zero-point_energy_above_the_free_gas's_eV": 0.03, "gas's_wavenumbers_per_cm": [210, 230], "nearest_contacts_Å": "Kr···O 2.55, Kr···O 2.56, Kr···O 2.58, Kr···Al 2.64, Kr···Al 2.68, Kr···Hf 2.69", "gas's_Bader_charge": -0.04, "from_its_centre_to_the_untouched_film's_nearest_atom_Å": 1.0, "film's_largest_move_Å": "O 1.61", "film's_strain_energy_eV": 3.66, "film's_bonds_changed": {"broken": {"Al–O": 4}, "made": {"Al–O": 4}}, "film's_atoms_within_4_Å_of_that_centre": "O -0.44 -2.43 -0.63; O -0.96 1.87 -1.46; O 1.79 -1.30 1.33; Al -2.31 1.15 -0.55; Al 0.27 2.64 -0.36; Hf 1.84 0.66 1.85; O -2.70 -0.52 0.08; O 2.53 1.16 0.07; O 0.68 2.43 1.28; Al 0.31 -1.77 -2.33; O -0.25 0.76 2.85; O 0.71 -0.06 -2.89; O 1.80 -1.99 -1.34; Al -2.03 -2.24 0.15; Al 1.19 -2.81 0.21; O -2.37 2.08 0.97; Hf -2.42 0.58 2.52; O -1.46 -1.96 -3.09; O 1.52 3.41 -1.26; O -2.11 -2.83 1.79"}}, "barrier_to_diffusion_eV": {"r²SCAN+rVV10": 4.05, "rev-vdW-DF2": 3.84, "PBE0-D3(BJ)": 3.88, "r²SCAN": 4.04}, "the_step_across_that_top_in_r²SCAN+rVV10": {"gas's_move_Å": 3.3, "film's_largest_move_Å": 1.8, "smallest_ring_found_that_the_gas_passes_through": "Al₄HfO₅", "top_above_the_minima_on_its_two_sides,_at_the_relaxations'_settings_eV": [2.0, 1.08]}}, "cell 2": {"search": "The potential tried 73 windows and relaxed 174 hops among 63 sites, in 75,766 force calls. The path repeats after 10.6 Å. DFT was run at 5 of its 9 tops, and at 6 of rival paths.", "highest_top": {"energy_above_the_free_gas_eV": {"r²SCAN+rVV10": 5.72, "rev-vdW-DF2": 5.85, "PBE0-D3(BJ)": 5.53, "r²SCAN": 6.1}, "r²SCAN+rVV10": {"it_is": "a converged saddle", "zero-point_energy_above_the_free_gas's_eV": 0.03, "gas's_wavenumbers_per_cm": [180, 230], "nearest_contacts_Å": "Kr···O 2.54, Kr···O 2.55, Kr···Al 2.56, Kr···O 2.57, Kr···O 2.73, Kr···Hf 2.82", "gas's_Bader_charge": 0.0, "from_its_centre_to_the_untouched_film's_nearest_atom_Å": 1.54, "film's_largest_move_Å": "O 1.28", "film's_strain_energy_eV": 3.8, "part_of_that_which_stays_once_the_film_is_relaxed_without_the_gas_eV": 0.55, "film's_bonds_changed": {"broken": {"Al–O": 4}, "made": {"Al–O": 7, "Hf–O": 1}}, "film's_atoms_within_4_Å_of_that_centre": "O -0.70 0.66 -2.35; O -2.27 -1.08 0.45; Al 0.37 0.07 2.53; O 1.89 -0.92 1.49; O 1.12 1.57 1.93; Hf 1.18 1.43 -2.13; Hf -2.44 -0.30 -1.53; O 2.27 1.93 -0.47; O 2.17 -0.38 -2.18; Al 2.74 1.40 1.26; O -0.79 -1.24 3.00; O -1.10 1.19 2.96; O -0.03 -3.33 1.03; Al -1.75 -3.00 0.53; Al 1.78 -2.86 1.15; O 2.07 -3.00 -0.74; O -1.58 -1.42 -3.11; Al -3.17 -1.24 1.91; O -2.46 -2.83 -1.14; Al -0.39 -0.37 -3.89; Al 3.02 -1.87 -1.70; Al -0.04 2.70 2.89"}}, "barrier_to_diffusion_eV": {"r²SCAN+rVV10": 4.31, "rev-vdW-DF2": 4.37, "PBE0-D3(BJ)": 4.08, "r²SCAN": 4.25}, "the_step_across_that_top_in_r²SCAN+rVV10": {"gas's_move_Å": 3.5, "film's_largest_move_Å": 1.5, "smallest_ring_found_that_the_gas_passes_through": "Al₄Hf₂O₆", "top_above_the_minima_on_its_two_sides,_at_the_relaxations'_settings_eV": [1.76, 2.11]}}, "cell 3": {"search": "The potential tried 70 windows and relaxed 171 hops among 64 sites, in 73,362 force calls. The path repeats after 10.5 Å. DFT was run at 2 of its 14 tops, and at 6 of rival paths.", "highest_top": {"energy_above_the_free_gas_eV": {"r²SCAN+rVV10": 6.91, "rev-vdW-DF2": 7.01, "PBE0-D3(BJ)": 6.61, "r²SCAN": 7.31}, "r²SCAN+rVV10": {"it_is": "a converged saddle", "zero-point_energy_above_the_free_gas's_eV": 0.03, "gas's_wavenumbers_per_cm": [170, 250], "nearest_contacts_Å": "Kr···O 2.47, Kr···O 2.49, Kr···O 2.53, Kr···O 2.55, Kr···Hf 2.81, Kr···Hf 3.00", "gas's_Bader_charge": 0.01, "from_its_centre_to_the_untouched_film's_nearest_atom_Å": 1.14, "film's_largest_move_Å": "Al 2.14", "film's_strain_energy_eV": 4.42, "part_of_that_which_stays_once_the_film_is_relaxed_without_the_gas_eV": 0.72, "film's_bonds_changed": {"broken": {"Al–O": 5, "Hf–O": 1}, "made": {"Al–O": 3, "Hf–O": 1}}, "film's_atoms_within_4_Å_of_that_centre": "O 1.02 0.92 2.05; O -0.48 2.45 -0.01; O -1.36 -2.02 0.71; O 0.75 -1.61 -1.83; Hf 0.31 -2.79 -0.10; Hf -0.25 2.18 -2.05; O 1.62 1.31 -2.17; Al -0.88 -1.24 -2.60; Al 0.16 2.43 1.77; O -2.46 -0.91 -1.59; O 3.10 -0.19 -0.72; O -0.67 0.47 -3.10; O -1.37 1.56 2.46; Al 2.74 1.54 -0.80; O 2.27 -2.48 0.67; O -2.97 1.72 0.19; Al -3.29 0.65 -1.25; O 2.19 2.82 0.29; Al -2.28 -1.89 2.16; Hf 2.48 -1.09 -2.56; Al -0.68 0.37 3.68; O -1.16 -3.00 -1.96; Al -2.05 3.19 -0.04; Al -3.03 1.32 1.92"}}, "barrier_to_diffusion_eV": {"r²SCAN+rVV10": 4.16, "rev-vdW-DF2": 4.11, "PBE0-D3(BJ)": 4.03, "r²SCAN": 4.16}, "the_step_across_that_top_in_r²SCAN+rVV10": {"gas's_move_Å": 2.0, "film's_largest_move_Å": 1.7, "smallest_ring_found_that_the_gas_passes_through": "Al₄Hf₂O₆", "top_above_the_minima_on_its_two_sides,_at_the_relaxations'_settings_eV": [1.07, 1.95]}}, "cell 4": {"search": "The potential tried 70 windows and relaxed 239 hops among 69 sites, in 85,503 force calls. The path repeats after 15.5 Å. DFT was run at 2 of its 7 tops, and at 3 of rival paths. It found a dip beside the highest, and so searched on beyond that.", "highest_top": {"energy_above_the_free_gas_eV": {"r²SCAN+rVV10": 7.59, "rev-vdW-DF2": 7.36, "PBE0-D3(BJ)": 7.54, "r²SCAN": 8.0}, "r²SCAN+rVV10": {"it_is": "a converged saddle", "zero-point_energy_above_the_free_gas's_eV": 0.03, "gas's_wavenumbers_per_cm": [190, 260], "nearest_contacts_Å": "Kr···Al 2.43, Kr···O 2.55, Kr···O 2.58, Kr···O 2.61, Kr···O 2.63, Kr···O 2.66", "gas's_Bader_charge": 0.0, "from_its_centre_to_the_untouched_film's_nearest_atom_Å": 1.61, "film's_largest_move_Å": "O 1.12", "film's_strain_energy_eV": 4.77, "part_of_that_which_stays_once_the_film_is_relaxed_without_the_gas_eV": 0.18, "film's_bonds_changed": {"broken": {"Al–O": 3, "Hf–O": 3}, "made": {"Al–O": 2, "Hf–O": 4}}, "film's_atoms_within_4_Å_of_that_centre": "Al 1.09 0.23 -2.17; O -1.33 -0.30 2.16; O 2.31 -0.55 -1.01; O 0.04 1.72 -1.96; O 0.48 1.61 2.02; O -2.05 -1.55 -0.70; Hf -2.62 0.10 0.67; Hf 1.13 -0.33 2.47; O 1.70 -1.83 1.35; O -0.08 -1.05 -2.64; O -1.95 2.11 1.05; Al -0.76 -2.50 -1.74; O -2.98 1.24 -1.17; O 2.75 0.96 2.19; Al -0.84 2.73 2.38; Al 3.59 0.63 -1.09; Al 1.20 3.05 -1.95; Hf 2.87 -2.59 -0.05; O 1.55 3.61 0.00; O 2.86 2.04 -1.83; Hf 2.14 2.82 1.79; Hf -1.98 2.92 -1.88"}}, "barrier_to_diffusion_eV": {"r²SCAN+rVV10": 5.86, "rev-vdW-DF2": 5.42, "PBE0-D3(BJ)": 5.9, "r²SCAN": 5.88}, "the_step_across_that_top_in_r²SCAN+rVV10": {"gas's_move_Å": 2.8, "film's_largest_move_Å": 1.2, "smallest_ring_found_that_the_gas_passes_through": "AlHf₄O₅", "top_above_the_minima_on_its_two_sides,_at_the_relaxations'_settings_eV": [0.1, 4.14]}}, "cell 5": {"search": "The potential tried 71 windows and relaxed 148 hops among 65 sites, in 67,730 force calls. The path repeats after 10.9 Å. DFT was run at 3 of its 13 tops, and at 6 of rival paths.", "highest_top": {"energy_above_the_free_gas_eV": {"r²SCAN+rVV10": 5.99, "rev-vdW-DF2": 5.88, "PBE0-D3(BJ)": 5.92, "r²SCAN": 6.4}, "r²SCAN+rVV10": {"it_is": "a converged saddle", "zero-point_energy_above_the_free_gas's_eV": 0.03, "gas's_wavenumbers_per_cm": [200, 230], "nearest_contacts_Å": "Kr···Al 2.48, Kr···O 2.59, Kr···Al 2.61, Kr···O 2.63, Kr···O 2.68, Kr···O 2.70", "gas's_Bader_charge": -0.05, "from_its_centre_to_the_untouched_film's_nearest_atom_Å": 1.17, "film's_largest_move_Å": "O 1.83", "film's_strain_energy_eV": 3.57, "part_of_that_which_stays_once_the_film_is_relaxed_without_the_gas_eV": 0.46, "film's_bonds_changed": {"broken": {"Al–O": 5, "Hf–O": 1}, "made": {"Al–O": 4, "Hf–O": 3}}, "film's_atoms_within_4_Å_of_that_centre": "Al 1.99 -1.17 -0.92; O 1.87 0.52 -1.72; Al -1.57 2.05 0.35; O -1.46 -1.81 1.23; O 1.32 -2.30 0.39; O -2.61 0.54 0.47; O -0.64 1.87 1.86; O -0.53 2.58 -0.99; Al 0.83 1.91 -2.07; O 3.03 -0.51 0.32; Al -2.19 -0.22 2.22; Al -2.46 -1.98 -0.19; Al -0.05 -2.88 1.39; O -2.59 -1.08 -1.70; O 1.69 -0.22 3.18; Al 0.31 0.84 3.56; O -1.08 -0.33 3.60; O 2.24 -1.85 -2.49; Hf 3.55 1.31 -0.64; Hf 2.84 -1.83 1.92; O 3.01 2.14 1.25"}}, "barrier_to_diffusion_eV": {"r²SCAN+rVV10": 4.37, "rev-vdW-DF2": 4.11, "PBE0-D3(BJ)": 4.33, "r²SCAN": 4.39}, "the_step_across_that_top_in_r²SCAN+rVV10": {"gas's_move_Å": 3.1, "film's_largest_move_Å": 1.7, "smallest_ring_found_that_the_gas_passes_through": "Al₅O₅", "top_above_the_minima_on_its_two_sides,_at_the_relaxations'_settings_eV": [1.82, 1.22]}}}, "notes_on_the_results": {"doubts": ["In cell 1, r²SCAN+rVV10 confirmed no saddle at 1 of the path's tops, and slid well aside and below the proposal there, so the value may be too low.", "The search in cell 1 stopped at its limit, so a lower path is more likely to have been missed there.", "At cell 1's lowest site, the film has settled 0.05 eV below its first form, even with the gas taken out, so that energy counts from the settled film.", "In cell 2, r²SCAN+rVV10 failed at 1 of the proposed tops, which the path then had to avoid, so it may be too high.", "The search in cell 2 stopped at its limit, so a lower path is more likely to have been missed there.", "In cell 3, r²SCAN+rVV10 confirmed no saddle at 1 of the path's tops, and slid well aside and below the proposal there, so the value may be too low.", "The search in cell 3 stopped at its limit, so a lower path is more likely to have been missed there.", "The search in cell 4 stopped at its limit, so a lower path is more likely to have been missed there.", "The search in cell 5 stopped at its limit, so a lower path is more likely to have been missed there."]}, "run_times": ["r²SCAN+rVV10 relaxation and vibrations of the free gas, in VASP (1 atoms): 47 s on 16 vCPUs (AMD EPYC).", "single points in r²SCAN+rVV10, then rev-vdW-DF2, then r²SCAN, then PBE0-D3(BJ), in VASP, 17 runs (1 to 113 atoms): 177 to 2,738 s each on 16 vCPUs (AMD EPYC, Intel Xeon).", "r²SCAN+rVV10 relaxation of the film alone, in VASP, 15 runs (112 atoms): 220 to 1,830 s each on 16 vCPUs (AMD EPYC, Intel Xeon).", "the search for sites and paths with the learned potential PET-MAD-S 1.6, 5 runs (113 atoms): 7,816 to 11,850 s each on 16 vCPUs (AMD EPYC, Intel Xeon).", "r²SCAN+rVV10 relaxation of the gas at a site, in VASP, 12 runs (113 atoms): 179 to 1,563 s each on 16 vCPUs (AMD EPYC).", "r²SCAN+rVV10 search for the saddle at a top, in VASP, 50 runs (113 atoms): 319 to 3,342 s each on 16 vCPUs (AMD EPYC, Intel Xeon).", "r²SCAN+rVV10 relaxations from both sides of the highest top, in VASP, 5 runs (113 atoms): 1,663 to 2,614 s each on 16 vCPUs (AMD EPYC).", "single points in r²SCAN+rVV10, in VASP, 10 runs (112 atoms): 269 to 484 s each on 16 vCPUs (AMD EPYC, Intel Xeon).", "r²SCAN+rVV10 vibrations of the gas in the held film, in VASP, 10 runs (113 atoms): 434 to 1,000 s each on 16 vCPUs (AMD EPYC, Intel Xeon)."]}